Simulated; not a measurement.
{"formula": "W2Ru5Ir", "space_group": "I4/mmm", "property": "optical response and colour of a metal", "method": {"name": "r²SCAN", "program": "dft", "known_error": "In our tests on 21 metals, its reflectance near 633 nm missed the measured one by 4 percentage points in the median, but by 19 to 28 in copper, TiN and AuAl₂, and in an earlier test by 38 in VN."}, "notes": ["The spectrum is that of independent particles, without local fields or spin–orbit coupling. The free electrons' damping isn't calculated, but taken as 0.1 eV. The transitions between bands are smeared by 0.1 eV, and their lifetimes, which would smooth peaks and dips, are left out.", "A reflectance is a flat surface's at normal incidence, and the colour is that of its mirror reflection in daylight. They and ε are means over polarisations. The film is free-standing and has that mean ε, and the sunlight is AM1.5G. The sphere is far smaller than the wavelength, and a value for a range is a mean over photon energy.", "The lowest plasmon is taken as the first energy at which ε₁ rises through zero with an ε₂ under 2, or under 5 if that zero is sharp. The strongest peak of energy loss can lie far higher. Over 8 eV ε₁ often grazes zero, so the plasmon can be many eV wide, and another zero could have counted. Its energy hasn't been tested against measurement."], "caution": "The crystal's structure or ground state is in some doubt; see the notes after the results.", "structure": {"cell": {"a": 5.431, "c": 7.667}, "sites": [["W", "4c", 0, 0.5, 0], ["Ru", "2a", 0, 0, 0], ["Ru", "8f", 0.25, 0.25, 0.25], ["Ir", "2b", 0, 0, 0.5]], "relaxed_in": "r²SCAN", "starting_structure": "a calculated one from the Alexandria database"}, "values": {"unscreened_plasma_energy_of_free_electrons_eV": 6.94, "polarisation_of_plasmon_and_onset": "none, as they are those of the mean ε", "lowest_plasmon_eV": 10.17, "interband_onset_eV": null, "reflectance_percent": {"450 nm": 66, "550 nm": 66, "633 nm": 66, "650 nm": 67}, "permittivity_at_633_nm": {"ε1": -4.5, "ε2": 41}, "interband_ε2": {"0.5 eV": 77, "0.75 eV": 50, "1 eV": 60, "1.25 eV": 52, "1.5 eV": 56, "2 eV": 40, "3 eV": 30, "5 eV": 13}, "plasmonic_quality_−ε1/ε2_at_633_nm": 0.11, "colour_CIELAB": {"L*": 85, "a*": -1, "b*": 0, "C*": 1}, "sunlight_absorbed_by_an_opaque_piece_percent": 30, "daylight_through_a_10_nm_film_percent": 9, "width_of_hyperbolic_range_eV": 0.0, "absorption_of_a_small_sphere_in_water_um2_per_um3": {"400 to 700 nm": 7.2, "700 to 1350 nm": 2.6}, "mean_interband_ε2_from_800_to_2500_nm": 56}, "ground_state": {"method": "r²SCAN", "program": "dft", "energy_above_hull_meV_per_atom": 50, "magnetic_order": "none"}, "notes_on_the_results": {"notes": ["With the transitions between bands, the lowest plasmon lies at 10.17 eV, where the mean ε₁ rises through zero and ε₂, with the free electrons' part, is 1.9.", "The mean ε₂ of the transitions between bands is already over 1 at 0.3 eV, the lowest energy that is looked at, so no onset is given. A clear window, in which it stays under 1 just above the plasmon, is looked for only where the plasmon lies under 5 eV.", "The absorption of a small sphere of it in water has no strong, clear peak between 0.5 and 5 eV, but rises to 26 μm² per μm³ by 5 eV. The sphere's plasmon needs ε₁ near −3.5 and a small ε₂.", "From 0.97 eV to 1.14 eV, ε₁ is negative for one polarisation and positive for another, and that is the widest of several such stretches. But to count as hyperbolic it has to be larger in size than ε₂ in both, and no such range is 0.05 eV wide. Within that stretch it comes nearest at 1.04 eV, where ε is −16 + 67i across c and 4.2 + 63i along c.", "The remaining notes are on the crystal's structure and ground state.", "Another structure of this formula, one from OQMD in space group Amm2, lies 50 meV per atom below the crystal."]}, "run_times": {"this_property": ["r²SCAN single point with independent-particle optics (8 atoms, 8×8×8 k-mesh, 141 bands, k·p interpolation between the k-points): 2.3 min on 4 vCPUs (Intel Xeon)."]}}